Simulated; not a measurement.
{"formula": "CoSbS", "space_group": "Pbca", "property": "point defect", "of": {"defect": "Br on S's site"}, "method": {"name": "HSE06 supercell at one k-point, with the atoms held where r²SCAN left them after a search in PBEsol, and corrected for its size", "program": "VASP 6.6.1, with our DFT code for the band gap and the permittivities, and pydefect 0.10.1 for the correction"}, "notes": ["Charges from +1 to −1 were calculated, in a supercell of 96 atoms whose images lie 11.8 Å apart. There, at one mean-value k-point, away from Γ, VASP relaxed ten defect structures with PBEsol, and then, with r²SCAN, the best at each charge that the defect held. A relaxation stops, often at its first step in the second functional, once it is predicted to gain under 4 meV more in the first or 8 meV in the second, and that gain is counted. One that runs out of steps may have up to 50 meV left. The size correction (after Kumagai and Oba) uses a static permittivity of 25 to 29 by axis."], "caution": "Some of these results are doubtful; see the notes after them.", "structure": {"cell": {"a": 5.845, "b": 5.924, "c": 11.669}, "sites": [["Co", "8c", 0.0152, 0.1801, 0.1401], ["Sb", "8c", 0.1297, 0.1916, 0.9305], ["S", "8c", 0.1254, 0.5563, 0.1859]], "relaxed_in": "r²SCAN", "starting_structure": "a calculated one from the Materials Project"}, "values": {"stable_charges": null, "transition_levels": null}, "ground_state": {"method": "r²SCAN", "program": "our DFT code", "energy_above_hull_meV_per_atom": 50, "magnetic_order": "none"}, "notes_on_the_results": {"notes": ["VASP then ran HSE06 on two of the defect's structures and on the perfect cell, with the atoms held. Those are the states that were stable in r²SCAN or might become so, and the hybrid hasn't tested any other charge. The valence-band top is the perfect cell's highest level, moved by r²SCAN's step from its k-point to the true top, and the gap of 1.0 eV is HSE06's by our DFT code. These values leave out spin–orbit coupling, which hardly changes the ground state's gap.", "Its levels in HSE06 aren't settled, since not every run finished soundly.", "Counting from the valence-band top, the study from r²SCAN's energies, in the same gap, has (+1/0) shallow, about 0.011 eV from the conduction-band bottom by a hydrogen-like model.", "These further numbers aren't settled. HSE06 has only a state at a charge of +1, and so no level.", "The remaining notes are on the crystal's structure and ground state.", "The crystal lies 50 meV per atom above another structure of this formula, a measured one (COD 9004094) in space group Pbca too but with its atoms arranged differently.", "In r²SCAN, a gap as narrow as this crystal's is often half the real one, or less."], "on_the_method": {"known_error": "Twenty donors' levels were 0.13 eV from measured ones on average, but the eight deeper than 0.1 eV were 0.3 off and the worst 1.2."}}, "run_times": {"this_property": ["Our DFT code, r²SCAN single point (24 atoms, 24 k-points): 30 s on 4 vCPUs (Intel Xeon).", "Our DFT code, HSE06 single point with band energies (24 atoms, 75 k-points, bands at 8 k-points): 9.8 min on 32 vCPUs (Intel Xeon).", "Our DFT code, HSE06 single point (24 atoms, 75 k-points): 4.2 min on 32 vCPUs (Intel Xeon).", "Our DFT code, r²SCAN single point with band energies (24 atoms, 75 k-points, bands at 4 k-points): 44 s on 4 vCPUs (Intel Xeon).", "Our DFT code, r²SCAN DFPT Γ-point phonons, permittivity and Born charges with their ground state (24 atoms, 100 k-points, further k-points of its own for the field's response): 8.1 min on 16 vCPUs (Intel Xeon).", "pydefect, finite-size charge corrections, 10 runs: 2 to 3 s each on 4 vCPUs (AMD EPYC), summing to 21 s.", "Its runs, timed or not, include those on the perfect crystal, and the semilocal search for the defect's structures."]}}